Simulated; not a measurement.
{"formula": "Y2CoPt3Al4", "space_group": "P-4m2", "property": "Bader charges", "method": {"name": "r²SCAN, with Bader's analysis of the density", "program": "our DFT code", "known_error": "In our tests on over 100 crystals, our DFT code's and VASP's mean charges of an element differed by 0.01 e in the median, and by about 0.3 e at most, in perchlorates, where our DFT code's match a calculation with all the electrons."}, "notes": ["Sites are numbered by element in the order of the structure's list, and are given only where an element's atoms differ by 0.05 e or more.", "A Bader charge is not an oxidation state: in a salt it's usually smaller, and in an alloy it also counts how the atoms share the space.", "Our own script averages the atoms' charges, and gives any maximum of the density on a bond between two like atoms of a non-metal or metalloid to those atoms.", "Electrons between the atoms, as in an electride, count as an atom's unless the density has a maximum there.", "The values leave out spin–orbit coupling.", "The remaining notes are on the crystal's structure and ground state.", "r²SCAN puts the magnetic metals Cr, Fe and Co too low in energy beside many of their compounds, so one that has been made can seem unstable, most of all where that element is among its competing phases."], "caution": "The crystal's structure or ground state is in some doubt; see the notes after the results.", "values": {"mean_charges_e": {"Y": 1.81, "Co": -1.18, "Pt": -3.23, "Al": 1.81}, "charges_of_unlike_sites_e": {"Pt1": -2.84, "Pt2": -3.43, "Al1": 1.88, "Al2": 1.88, "Al3": 1.75}, "mean_basin_volumes_Å3": {"Y": 15.5, "Co": 19.5, "Pt": 33.4, "Al": 7.1}}, "structure": {"cell": {"a": 4.22, "c": 10.061}, "sites": [["Y", "2g", 0, 0.5, 0.2371], ["Co", "1a", 0, 0, 0], ["Pt", "1b", 0.5, 0.5, 0], ["Pt", "2g", 0, 0.5, 0.6358], ["Al", "1c", 0.5, 0.5, 0.5], ["Al", "1d", 0, 0, 0.5], ["Al", "2g", 0, 0.5, 0.8794]], "relaxed_in": "r²SCAN", "starting_structure": "a calculated one from the Alexandria database"}, "ground_state": {"method": "r²SCAN", "program": "our DFT code", "energy_above_hull_meV_per_atom": 67, "magnetic_order": "antiferromagnetic"}, "notes_on_the_results": {"notes": ["The remaining notes are on the crystal's structure and ground state.", "Only some starts reach its moments, and DFT often gives such a metal moments that the real one lacks, so this one's may not be real."]}, "run_times": {"this_property": ["Our DFT code, r²SCAN single point with Bader charges (20 atoms, 243 k-points, spin-polarised): 78 s on 16 vCPUs (AMD EPYC)."]}}